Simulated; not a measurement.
{"formula": "Sr3LaMn4O10", "space_group": "Pm", "property": "magnetic moments under pressure", "method": {"name": "r²SCAN+U (U = 1.7 eV on Mn), from cells of slightly less and more volume with the shape and atoms relaxed, at 0 K", "program": "dft", "known_error": "In our tests of r²SCAN on three strongly magnetic metals, the net moment's fall with pressure was within 12% of the measured one in two of them, but three times too small in YFe₂, and in 29 crystals whose d ln m/d ln V was 1 or more, another meta-GGA found no magnetic order in half, and typically differed by a factor of two in the rest."}, "notes": ["The remaining notes are on the crystal's structure and ground state.", "r²SCAN+U can choose the wrong magnetic order, or give one to a crystal that really has none."], "caution": "The crystal's structure or ground state is in some doubt; see the notes after the results.", "values": {"log_moment_slope_with_log_volume": 0.21, "hydrostatic_bulk_modulus_GPa": 114}, "structure": {"cell": {"a": 5.517, "b": 3.931, "c": 10.678, "beta": 89.93}, "sites": [["Sr", "1a", 0, 0, 0], ["Sr", "1a", 0.0866, 0, 0.51], ["Sr", "1a", 0.4999, 0, 0.7754], ["La", "1a", 0.5981, 0, 0.2765], ["Mn", "1b", 0.0231, 0.5, 0.7608], ["Mn", "1b", 0.068, 0.5, 0.2582], ["Mn", "1b", 0.5211, 0.5, 0.0204], ["Mn", "1b", 0.5632, 0.5, 0.5213], ["O", "1a", 0.0781, 0, 0.2477], ["O", "1a", 0.4992, 0, 0.0446], ["O", "1a", 0.5779, 0, 0.5262], ["O", "1a", 0.9988, 0, 0.7453], ["O", "1b", 0.2468, 0.5, 0.9153], ["O", "1b", 0.2913, 0.5, 0.6386], ["O", "1b", 0.3643, 0.5, 0.352], ["O", "1b", 0.7468, 0.5, 0.8682], ["O", "1b", 0.7822, 0.5, 0.1466], ["O", "1b", 0.8455, 0.5, 0.414]], "relaxed_in": "r²SCAN+U (U = 1.7 eV on Mn)", "starting_structure": "a calculated one from the Materials Project"}, "ground_state": {"method": "r²SCAN+U", "program": "dft", "energy_above_hull_meV_per_atom": 1, "magnetic_order": "ferrimagnetic", "kind_of_order_is_decided_in_this_method": false}, "notes_on_the_results": {"notes": ["With 2% less and more volume (steps of 0.02 in ln V), and the shape and atoms relaxed, in the same magnetic order, the pressure changes by +2.38 and −2.20 GPa, which is a bulk modulus of 114 GPa. Each 1% of volume changes a by 0.41%, b by 0.22% and c by 0.37%, and the angles too.", "The integral of the spin density's size, which is 0.97 μB per atom, changes by −0.41% when squeezed and by +0.41% when stretched, so d ln m/d ln V is 0.21. The net moment changes by +0.004 and −0.005 μB per formula unit.", "The remaining notes are on the crystal's structure and ground state.", "The ground state's Fermi level lies about 1.1 eV above a gap of about 0.3 eV, with 1 electron between them for every 18 atoms.", "The crystal comes out as a metal with its U, which suits insulators: a U favours moments, and an order of charges or orbitals that would open a gap can be missed."]}, "run_times": {"this_property": ["r²SCAN+U relaxation in a fixed cell, 7 runs (18 atoms, 360 k-points, spin-polarised): from 82 s (2 steps) to 2.4 min (5 steps) on 16 vCPUs (AMD EPYC), summing to 14 min."]}}